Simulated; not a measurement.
{"formula": "GeSe2", "space_group": "I-42d", "property": "a dopant's or impurity's charge states, levels and formation energy", "of": {"defect": "Te on Se's site"}, "series": ["Guests on Se's site in GeSe2 (I-42d)", "Te on Se's site in different crystals"], "results": {"r²SCAN+rVV10": {"method": {"name": "r²SCAN+rVV10 supercell at one k-point, searched from several starting structures in PBEsol, corrected for its size, and set against HSE06's band edges, with the energies of the states that are stable or nearly so from a larger supercell of 96 atoms", "program": "VASP 6.6.1 for the supercells and the alignment of the band edges, and our DFT code for the host's permittivities, gap in HSE06 and competing phases, with our own scripts for the search, the relaxations and the size correction", "known_error": "As it's run here, against 16 measured levels of s and p elements on a site (12 in Si or Ge), this method was 0.09 eV off on average, or 7% of the gap (34% at worst), where guessing mid-gap is 31% off. That passed our mark. It gave no value for 2 more. The tests of the method as it's run here weren't blind: the calculation, and our rules for which values count, were refined after results on those cases had been seen, though nothing was fitted to them. Localised holes have come out as much as 0.8 eV too deep, which for Zn in Ga₂O₃ was 108% of the measured depth. Formation energies were checked only for 8 interstitial 3d metals in Si, and were 0.43 eV (16%) from measured ones on average, and mostly too low.", "formation_energies": "They are VASP's, all lowered by 0.01 eV, which is our DFT code's difference from it on single points at a charge of 0, each with its own elements. That is because VASP's PAW files here are lighter."}, "values": {"host_band_gap_in_HSE06_eV": 2.38, "stable_charges": [1, 0, -2], "transition_levels": [{"charges": "+1/0", "rests_on": "the carrier's orbital in the distorted cell without it, which avoids self-interaction", "above_valence_band_eV": 0.23, "below_conduction_band_eV": 2.14}, {"charges": "0/-2", "above_valence_band_eV": 2.03, "below_conduction_band_eV": 0.35}], "formation_energy_with_fermi_level_at_valence_band_top_eV": {"+1": -0.09, "0": 0.14, "-1": 2.38, "-2": 4.2}, "formation_energy_with_fermi_level_in_mid_gap_eV": 0.14, "growth_for_these_energies": {"favours_the_defect": "most", "chemical_potentials_from_elements_at_0_K_eV": {"Te": 0.0, "Se": -0.39}, "in_equilibrium_with": ["elemental Te", "solid GeTe from Alexandria"]}, "unpaired_electrons": {"+1": 1, "0": 0, "-2": 0}}, "bader_charges": {"method": "Bader's partition of r²SCAN+rVV10's density in our DFT code, on VASP's structures and spins, in units of e. They are usually much smaller than formal charges.", "by_the_cell's_charge": {"0": {"guest": -0.14, "atom_that_it_replaces": -0.5, "nearest_neighbours": [{"element": "Ge", "count": 2, "mean_charge": 0.86, "in_the_perfect_crystal": 1.01}]}, "−2": {"guest": -0.09, "atom_that_it_replaces": -0.5, "nearest_neighbours": [{"element": "Ge", "count": 2, "mean_charge": 0.72, "in_the_perfect_crystal": 1.01}, {"element": "Se", "count": 1, "mean_charge": -0.5, "in_the_perfect_crystal": -0.5}]}}}, "second_code": {"method": "Our DFT code repeated the stable states in r²SCAN+rVV10 as single points on VASP's structures and spins, with its own PAW files and its own energies of the elements. It then searched each for a lower electronic state, with the spin free and the atoms held. The structures, the band edges, any change in a larger supercell and any hydrogen-like estimate are taken from the first calculation, so those aren't checked. For a localised carrier only the closed shell at its structure was repeated, since its energy is taken from that.", "levels_above_valence_band": {"(+1/0)": {"VASP_eV": 0.23, "dft_eV": 0.22, "difference_as_percent_of_the_gap": -0.5}, "(0/−2)": {"VASP_eV": 2.03, "dft_eV": 2.03, "difference_as_percent_of_the_gap": -0.1}}, "formation_energy_from_the_elements_in_mid_gap": {"VASP_eV": 0.54, "dft_eV": 0.53, "difference_as_percent": -1.5}, "search_by_charge": {"0": "It found no state more than 0.05 eV lower.", "−2": "It found no state more than 0.05 eV lower."}}}, "HSE06": {"method": {"name": "HSE06 supercell at one k-point, with the atoms relaxed from where r²SCAN+rVV10 left them after a search in PBEsol, and corrected for its size, with r²SCAN+rVV10's changes of energy in a larger supercell of 96 atoms", "program": "Our DFT code, after the semilocal runs in VASP 6.6.1, with our own scripts for the search, the relaxations and the size correction", "known_error": "As it's run here, against 18 measured levels of s and p elements on a site (13 in Si or Ge), this method was 0.08 eV off on average, or 9% of the gap (36% at worst), and mostly too high, where guessing mid-gap is 32% off. That passed our mark. The tests of the method as it's run here weren't blind: the calculation, and our rules for which values count, were refined after results on those cases had been seen, though nothing was fitted to them. It usually binds a localised hole less deeply than the study in r²SCAN does."}, "values": {"host_band_gap_eV": 2.45, "stable_charges": [1, 0, -2], "transition_levels": [{"charges": "+1/0", "above_valence_band_eV": 0.15, "below_conduction_band_eV": 2.3}, {"charges": "0/-2", "above_valence_band_eV": 2.17, "below_conduction_band_eV": 0.27}]}}, "DD-RSH-CAM": {"method": {"name": "DD-RSH-CAM supercell at one k-point, with the atoms relaxed from where r²SCAN+rVV10 left them after a search in PBEsol, and corrected for its size, with r²SCAN+rVV10's changes of energy in a larger supercell of 96 atoms", "program": "Our DFT code, after the semilocal runs in VASP 6.6.1, with our own scripts for the search, the relaxations and the size correction", "known_error": "As it's run here, against 16 measured levels of s and p elements on a site (13 in Si or Ge), this method was 0.10 eV off on average, or 10% of the gap (42% at worst), and mostly too high, where guessing mid-gap is 31% off. That passed our mark. It gave no value for 2 more. The tests of the method as it's run here weren't blind: the calculation, and our rules for which values count, were refined after results on those cases had been seen, though nothing was fitted to them. Localised holes have come out over 1 eV too deep, which for Li in MgO is over 150% of the measured depth."}, "values": {"host_band_gap_eV": 2.85, "stable_charges": [1, 0, -2], "transition_levels": [{"charges": "+1/0", "above_valence_band_eV": 0.34, "below_conduction_band_eV": 2.51}, {"charges": "0/-2", "above_valence_band_eV": 2.43}]}}}, "formation_energy_from_the_elements_in_mid_gap": {"about": "The guest comes from its element at 0 K, and any atom that it replaces returns to its own, so no compound limits their chemical potentials. The Fermi level is in the middle of HSE06's gap, and each method has its own lowest charge there. The elements have r²SCAN's structures and magnetic orders in each method, but for weak moments and moves worth under 0.05 eV, and any change that r²SCAN found in a larger supercell is added in each. Unless it's noted otherwise, the r²SCAN and rev-vdW-DF2 values are VASP's, shifted by our DFT code's difference from it on single points in r²SCAN. The HSE06 value comes from the same code and supercells as its levels, with no dispersion forces. The rev-vdW-DF2 value comes from single points in VASP on r²SCAN's structures and spins, at each charge within 0.5 eV of the lowest in r²SCAN. HSE06's and rev-vdW-DF2's formation energies haven't been checked against measurements.", "r²SCAN+rVV10": {"program": "VASP, shifted towards our DFT code", "charge": 0, "energy_eV": 0.53}, "HSE06": {"program": "our DFT code", "charge": 0, "energy_eV": 0.56, "by_charge_with_fermi_level_at_valence_band_top_eV": {"+1": 0.41, "0": 0.56, "−2": 4.9}}, "rev-vdW-DF2": {"program": "VASP, shifted towards our DFT code", "charge": 0, "energy_eV": 0.47}, "agreement": {"on_the_sign": "they agree", "spread_eV": 0.09, "spread_as_percent_of_the_mean_size": 17}}, "explaining_quantities": {"about": "These are for the first supercell, and the charges that came out stable, except those whose energy is only an estimate. Each functional relaxes from the last one's structure, and stops once it's predicted to gain under 8 meV more (16 in r²SCAN, after its first step), so distances may be a few hundredths of an Å off its own minimum, or still the last one's. One k-point can split bonds that should be equal, by as much as 6% for a soft centre in a narrow gap, and so a splitting of that size doesn't show a real distortion. A guest's move off its site may be false too. Orbitals are Kohn–Sham ones at the supercell's one k-point, which misses the band edges, and count from that functional's own valence-band top with no correction for the cell's charge, so they aren't transition levels. The nearest atoms needn't all be bonded.", "host_band_edges_on_r²SCAN+rVV10's_structure_with_the_mean_potentials_aligned": {"r²SCAN+rVV10": {"valence_band_top_eV": 0.0, "conduction_band_bottom_eV": 1.8}, "HSE06": {"valence_band_top_eV": -0.28, "conduction_band_bottom_eV": 2.09}}, "host_static_permittivity_in_r²SCAN_principal_values": [9.4, 9.4, 10.5], "r²SCAN+rVV10": {"moments_and_shares": "within VASP's atomic spheres", "nearest_atoms_of_the_replaced_atom_Å": {"Ge": [2.37, 2.37]}, "by_charge": {"+1": {"nearest_atoms_Å": {"Ge": [2.63, 2.66]}, "guest_off_its_site_Å": 0.4, "largest_move_of_a_host_atom_Å": 0.25, "percent_of_the_trapped_carrier_on_the_guest": 43}, "0": {"no_atom_moved_in_this_functional": true, "nearest_atoms_Å": {"Ge": [2.56, 2.56]}, "guest_off_its_site_Å": 0.2, "largest_move_of_a_host_atom_Å": 0.11, "the_cell's_moment_μB": 0, "highest_filled_orbital": {"eV": 0.03, "percent_on_the_guest": 36}, "lowest_empty_orbital": {"eV": 2.03, "percent_on_the_guest": 5}}, "-2": {"nearest_atoms_Å": {"Ge": [2.56, 2.75], "Se": [3.04]}, "largest_move_of_a_host_atom_Å": 0.54, "the_cell's_moment_μB": 0, "highest_filled_orbital": {"eV": 0.52, "percent_on_the_guest": 6}, "lowest_empty_orbital": {"eV": 1.93, "percent_on_the_guest": 4}}}}, "HSE06": {"moments_and_shares": "Hirshfeld's and Voronoi's, in our DFT code", "nearest_atoms_of_the_replaced_atom_Å": {"Ge": [2.36, 2.36]}, "by_charge": {"+1": {"nearest_atoms_Å": {"Ge": [2.62, 2.65]}, "guest_off_its_site_Å": 0.35, "largest_move_of_a_host_atom_Å": 0.21, "the_cell's_moment_μB": 1, "moment_on_the_guest_μB": 0.53, "highest_filled_orbital": {"eV": -0.14, "percent_on_the_guest": 4}, "lowest_empty_orbital": {"eV": 0.58, "percent_on_the_guest": 47}}, "0": {"nearest_atoms_Å": {"Ge": [2.55, 2.55]}, "guest_off_its_site_Å": 0.19, "largest_move_of_a_host_atom_Å": 0.11, "the_cell's_moment_μB": 0, "highest_filled_orbital": {"eV": 0.02, "percent_on_the_guest": 40}, "lowest_empty_orbital": {"eV": 2.71, "percent_on_the_guest": 7}}, "-2": {"nearest_atoms_Å": {"Ge": [2.55, 2.73], "Se": [2.99]}, "guest_off_its_site_Å": 0.6, "largest_move_of_a_host_atom_Å": 0.6, "the_cell's_moment_μB": 0, "highest_filled_orbital": {"eV": 0.69, "percent_on_the_guest": 6}, "lowest_empty_orbital": {"eV": 2.53, "percent_on_the_guest": 8}}}}, "DD-RSH-CAM": {"moments_and_shares": "Hirshfeld's and Voronoi's, in our DFT code", "nearest_atoms_of_the_replaced_atom_Å": {"Ge": [2.36, 2.36]}, "by_charge": {"+1": {"nearest_atoms_Å": {"Ge": [2.62, 2.65]}, "guest_off_its_site_Å": 0.39, "largest_move_of_a_host_atom_Å": 0.24, "the_cell's_moment_μB": 1, "moment_on_the_guest_μB": 0.53, "highest_filled_orbital": {"eV": -0.14, "percent_on_the_guest": 4}, "lowest_empty_orbital": {"eV": 0.97, "percent_on_the_guest": 46}}, "0": {"nearest_atoms_Å": {"Ge": [2.55, 2.55]}, "guest_off_its_site_Å": 0.2, "largest_move_of_a_host_atom_Å": 0.11, "the_cell's_moment_μB": 0, "highest_filled_orbital": {"eV": 0.05, "percent_on_the_guest": 42}, "lowest_empty_orbital": {"eV": 3.11, "percent_on_the_guest": 8}}, "-2": {"nearest_atoms_Å": {"Ge": [2.56, 2.71], "Se": [2.99]}, "guest_off_its_site_Å": 0.57, "largest_move_of_a_host_atom_Å": 0.63, "the_cell's_moment_μB": 0, "highest_filled_orbital": {"eV": 0.81, "percent_on_the_guest": 6}, "lowest_empty_orbital": {"eV": 2.94, "percent_on_the_guest": 8}}}}}, "structure": {"host": {"relaxed_in": "r²SCAN+rVV10", "relaxed_by": "our DFT code", "cell": {"a": 5.793, "c": 9.642}, "sites": [["Ge", "4a", 0, 0, 0], ["Se", "8d", 0.2477, 0.25, 0.125]], "starting_structure": "a calculated one from the Materials Project"}, "defect_in_r²SCAN+rVV10": {"supercell_vectors_Å": [[-11.586, 0.0, 0.0], [0.0, -11.586, 0.0], [-5.793, -5.793, 9.642]], "the_16_nearest_atoms_from_the_guest_by_charge_Å": {"+1": [["Ge", -1.75, -1.33, -1.45], ["Ge", -1.64, 1.79, 1.08], ["Se", 2.42, 0.23, -2.4], ["Se", -0.36, -2.66, 2.33], ["Se", 2.67, 0.34, 2.39], ["Se", 2.62, -2.68, -0.09], ["Se", -3.1, 0.31, 2.24], ["Se", -0.34, -2.75, -2.71], ["Se", -0.25, 3.23, 2.33], ["Se", -3.15, 0.25, -2.52], ["Se", -0.29, 3.19, -2.6], ["Ge", 1.16, 1.76, 3.56], ["Se", 2.65, 3.18, -0.09], ["Se", -3.2, -2.64, -0.13], ["Ge", 1.13, -1.25, -3.8], ["Ge", 4.02, -1.16, -1.23]], "0": [["Ge", -1.63, -1.52, -1.27], ["Ge", -1.64, 1.51, 1.25], ["Se", 2.73, 0.04, 2.44], ["Se", 2.73, -0.04, -2.45], ["Se", -0.18, -2.91, 2.39], ["Se", -0.19, 2.9, -2.41], ["Se", -0.21, 2.94, 2.49], ["Se", -0.19, -2.95, -2.51], ["Se", -3.06, -0.03, -2.42], ["Se", -3.09, 0.02, 2.41], ["Se", 2.72, 2.89, -0.01], ["Se", 2.71, -2.9, 0.0], ["Ge", 1.25, 1.47, 3.64], ["Ge", 1.26, -1.48, -3.65], ["Se", -3.08, -2.93, -0.04], ["Se", -3.09, 2.94, 0.03]], "-2": [["Ge", -1.75, 1.26, 1.39], ["Ge", -1.95, -1.79, -0.76], ["Se", 2.05, 2.24, 0.04], ["Se", 2.46, -0.43, -2.43], ["Se", -0.48, 2.71, -2.38], ["Se", 2.47, -0.32, 2.85], ["Se", -0.52, 2.67, 2.85], ["Se", -0.52, -3.24, -2.18], ["Se", -3.35, -0.3, -2.13], ["Ge", 3.64, 1.09, 1.35], ["Ge", 0.85, -1.87, -3.47], ["Se", 2.48, -3.18, 0.2], ["Se", -0.52, -3.22, 2.43], ["Se", -3.31, -0.26, 2.4], ["Ge", 0.96, 1.16, 3.93], ["Se", -3.3, 2.63, 0.2]]}}}, "notes": {"on all the methods": ["Charges from +2 to −2 were calculated, in a supercell of 48 atoms whose images lie 11.6 Å apart. There, at one mean-value k-point, away from Γ, VASP relaxed 71 defect structures with PBEsol, and then, with r²SCAN+rVV10, the best at each charge that the defect held. A relaxation stops, often at its first step in the second functional, once it is predicted to gain under 4 meV more in the first or 8 meV in the second (16 after its first step), and that gain is counted. One that runs out of steps may have up to 50 meV left. The size correction (after Kumagai and Oba) uses a static permittivity of 9.4 to 10.5 by axis. Of the structures in PBEsol, 44 began from random distortions, at charges of +2, +1, 0, −1 and −2, and one of these came to no usable end. Where PBEsol left other forms near the best there, the lowest few were relaxed in r²SCAN+rVV10 too. Last, five in PBEsol began from the best structure of a nearby charge. That stage found no clearly lower state that is counted.", "An electron that might trap itself beside it wasn't sought.", "Only the nearest neighbours are listed, so longer bonds may be left out.", "Every value leaves out spin–orbit coupling, which in r²SCAN+rVV10 narrows the host's gap by 0.06 eV (4%).", "The host was relaxed with its symmetry kept. On a coarser k-mesh that both codes took, VASP's gap with the supercell's PAW files differs from our DFT code's in HSE06 by +0.000 eV (+0.0%), and in DD-RSH-CAM by −0.019 eV (−0.7%).", "DD-RSH-CAM's share of exact exchange comes from the electronic permittivity in r²SCAN, and wasn't made self-consistent. Fitted to the screening in the random-phase approximation on r²SCAN's bands, its inverse range is 1.19 Å⁻¹.", "The search can still miss a lower structure. In 91 settled defects of a random sample, twelve further random starting structures at each charge that they held lowered the least energy at some Fermi level by over 0.1 eV in 11, in r²SCAN's first supercell. The median of those falls was 0.4 eV (17% of the gap), and the largest 1.9 eV. Counting unstable charges too, 27 of 424 states fell by over 0.1 eV. This record's values include no such further random structures.", "To scale any error here, 0.1 eV is 4.2% of this crystal's gap in HSE06. The tests and other runs of ours that the methods' notes cite mostly used earlier builds of the programs."], "on r²SCAN+rVV10": ["Aligned by the mean electrostatic potential, HSE06's valence-band top lies 0.28 eV below r²SCAN+rVV10's, and its conduction-band bottom 0.29 eV above r²SCAN+rVV10's, whose gap is 1.80 eV with the supercell's settings. Unless it is said below, a deep level stays put while those edges move, so its depth changes by that edge's shift.", "With r²SCAN+rVV10, VASP also relaxed the states that are stable or nearly so in a larger supercell, of 96 atoms whose images lie 15.1 Å apart, and corrected them likewise. That changed their energies by +0.02 eV at +1, −0.06 eV at +1 with the hole trapped, 0.00 eV at 0, +0.05 eV at −1 and +0.21 eV at −2. The results include those changes, while the structures and the relaxation that follows a capture are the first cell's. Any other charge takes the change of the nearest one that was repeated without a trapped carrier. Counting from the valence-band top, the first cell alone gave (+1/0) at 0.18 eV; (0/−2) at 1.93 eV. A still larger cell might move (0/−2) by up to as much again, either way.", "At the level (+1/0) the hole is localised on and around one Te (one with 2 Ge neighbours), though it is at the point of spreading. Its energy is taken from the orbital that it empties, in the distorted cell with that orbital filled, since r²SCAN would spread it out, and moves with the valence-band top from r²SCAN to HSE06. The level (0/−2) takes more than one electron at once (negative U), and there the charge −1 lies 0.21 eV higher.", "At a charge of 0, it has 2 Ge at 2.56 Å, where Se had 2 Ge at 2.37 Å. At a charge of −2, it has 2 Ge at 2.56 to 2.75 Å and 1 Se at 3.04 Å, where Se had 2 Ge at 2.37 Å, and lies 0.6 Å off the site. At a charge of +1 the defect has the localised hole. 43% of its orbital is on one Te, with 27% in all on two Se nearby. The Te's 2 bonds to Ge, of 2.56 Å, lengthen by between 0.07 and 0.10 Å. The Te moves 0.30 Å relative to those neighbours.", "By the forces that set off that motion, the phonons' mean energy is 14 meV, and so the Huang–Rhys factor is 40. That makes the band 0.21 eV wide at half its height in the cold, and 0.41 eV at 300 K. The two states' parabolas cross 0.69 eV up, which is the classical barrier to capture without light. Any error in HSE06's gap passes into these energies. That isn't among the levels above, since the state at a charge of −1 misses being stable by 0.21 eV where it comes nearest. In that state, with one unpaired electron and 69% of the atoms' spin on two Ge, three Se and one Te, it has 2 Ge at 2.56 to 2.64 Å, where Se had 2 Ge at 2.37 Å, and lies 0.4 Å off the site. Stiff modes rule the phonons' mean energy, so the Huang–Rhys factor is a lower bound. In our tests of an earlier version of this method in GaN, emission peaks were 0.15 to 0.9 eV too low, or 4 to 26% of its gap.", "With the Fermi level less than 0.09 eV above the valence-band top, or less than 0.27 eV below the conduction-band bottom, its energy is below zero, so it would form until it had pushed the Fermi level back.", "At a charge of +1 the hole is no deeper than so loose a carrier can come out too deep, so it may not be localised at all. In GaN, two holes that spread as far over their neighbours as this one still came out about 0.2 eV too deep, or 6% of its gap, in the larger supercell.", "The chemical potentials rest on energies at 0 K in r²SCAN+rVV10, by our DFT code, of the elements, the host and any competing phases, each relaxed within its symmetry and searched for lower magnetic states in small cells. Those phases were picked from lists of known and predicted crystals by earlier calculations and learned potentials' estimates, so one may have been missed. Unmeasured cells that seem to be only the host with a little of the guest weren't counted."], "on HSE06": ["Our DFT code then relaxed the perfect cell and six of the defect's structures in HSE06, on the same lattice but without dispersion forces. The perfect cell's atoms moved by up to 0.02 Å, which gained 0.05 eV, and the defect's structures were given the same moves beforehand. The valence-band top and the gap of 2.44 eV are HSE06's by our DFT code for the crystal's own cell, whose atoms were relaxed likewise, but on a k-mesh and with its symmetry kept. That widened the gap by 0.07 eV.", "At each structure's end our DFT code searched for a lower electronic state, with the net spin free. The atoms were held in that search, so it can miss a state that is lower only once they have moved. For the states that count it found none more than 0.03 eV lower.", "With r²SCAN+rVV10, VASP also relaxed the states that are stable or nearly so in a larger supercell, of 96 atoms whose images lie 15.1 Å apart, and corrected them likewise. That changed their energies by −0.06 eV at +1, 0.00 eV at 0, +0.05 eV at −1 and +0.21 eV at −2. HSE06 wasn't run in that cell, and its energies at those charges are given the same changes. A still larger cell might move a level by up to as much again, either way. Any other charge takes the change of the nearest one that was repeated without a trapped carrier. Where its own hole is spread and not trapped, that state takes the change of the one without it.", "As the Fermi level rises through the gap, the defect's charge goes from +1 to 0, then −2. (+1/0) lies 0.15 eV above the valence-band top and 2.30 eV below the conduction-band bottom. (0/−2) lies 2.17 eV above the valence-band top and 0.27 eV below the conduction-band bottom. It takes more than one electron at once (negative U), and there the charge −1 lies 0.27 eV higher.", "Counting from the valence-band top, the study from r²SCAN+rVV10's energies, in HSE06's gap of 2.38 eV on r²SCAN's structure, has (+1/0) at 0.23 eV; (0/−2) at 2.03 eV. That study's energy at a charge of +1 isn't plain r²SCAN's, whose self-interaction tends to spread a carrier. The trapped hole's energy is taken from its orbital, as calculated in the same structure without that carrier.", "At a charge of 0, it has 2 Ge at 2.55 Å, where Se had 2 Ge at 2.36 Å. At a charge of +1, with one unpaired electron and 53% of the atoms' spin on one Te, it has 2 Ge at 2.62 to 2.65 Å, where Se had 2 Ge at 2.36 Å, and lies 0.4 Å off the site. At a charge of −2, it has 2 Ge at 2.55 to 2.73 Å and 1 Se at 2.99 Å, where Se had 2 Ge at 2.36 Å, and lies 0.6 Å off the site.", "At a charge of +2 it can rearrange, but the best such structure that was found misses being stable by 0.31 eV where it comes nearest: it has 2 Ge at 2.73 to 2.87 Å and 2 Se at 2.87 to 3.22 Å, where Se had 2 Ge at 2.36 Å, and lies 1.0 Å off the site.", "The defect's own relaxation in HSE06 gained 0.03 eV at +2, 0.03 eV at +1, 0.00 eV at 0, 0.02 eV at −1 and 0.03 eV at −2.", "The following capture's numbers are only for information, and aren't settled, since one of its two states isn't counted as stable. At a charge of −2 the defect can capture a hole from the valence-band top, which frees 1.90 eV. By the forces that set off that motion, the phonons' mean energy is 15 meV, and so the Huang–Rhys factor is 41. That makes the band 0.23 eV wide at half its height in the cold, and 0.43 eV at 300 K. The two states' parabolas cross 0.65 eV up, which is the classical barrier to capture without light. Any error in HSE06's gap passes into these energies. This capture is at the level (−1/−2), 1.90 eV above the valence-band top and 0.55 eV below the conduction-band bottom. That isn't among the levels above, since the state at a charge of −1 misses being stable by 0.27 eV where it comes nearest. In that state, with one unpaired electron and 65% of the atoms' spin on two Ge, three Se and one Te, it has 2 Ge at 2.55 to 2.61 Å, where Se had 2 Ge at 2.36 Å, and lies 0.4 Å off the site.", "That near the conduction-band bottom, and at so high a charge, (0/−2) may not lie in the gap at all, given the error of the correction for the cell's size.", "HSE06 often makes so wide a gap too narrow, by a few tenths of an eV or, in the widest, by over 2 eV, so levels may lie further from one edge or both than is given, and one just inside the true gap may be missed."], "on DD-RSH-CAM": ["Our DFT code then relaxed the perfect cell and six of the defect's structures in DD-RSH-CAM, on the same lattice but without dispersion forces. The perfect cell's atoms moved by up to 0.02 Å, which gained 0.07 eV, and the defect's structures were given the same moves beforehand. The valence-band top and the gap of 2.85 eV are DD-RSH-CAM's by our DFT code for the crystal's own cell, whose atoms were relaxed likewise, but on a k-mesh and with its symmetry kept. That widened the gap by 0.09 eV. DD-RSH-CAM's share of exact exchange falls from 100% at short range to 14% at long range, which is the inverse of the crystal's electronic permittivity, and is half way between at 0.4 Å.", "At each structure's end our DFT code searched for a lower electronic state, with the net spin free. The atoms were held in that search, so it can miss a state that is lower only once they have moved. For the states that count it found none more than 0.03 eV lower.", "With r²SCAN+rVV10, VASP also relaxed the states that are stable or nearly so in a larger supercell, of 96 atoms whose images lie 15.1 Å apart, and corrected them likewise. That changed their energies by −0.06 eV at +1, 0.00 eV at 0, +0.05 eV at −1 and +0.21 eV at −2. DD-RSH-CAM wasn't run in that cell, and its energies at those charges are given the same changes. A still larger cell might move a level by up to as much again, either way. Any other charge takes the change of the nearest one that was repeated without a trapped carrier. Where its own hole is spread and not trapped, that state takes the change of the one without it.", "As the Fermi level rises through the gap, the defect's charge goes from +1 to 0, then −2. (+1/0) lies 0.34 eV above the valence-band top and 2.51 eV below the conduction-band bottom. (0/−2) lies 2.43 eV above the valence-band top and 0.43 eV below the conduction-band bottom. It takes more than one electron at once (negative U), and there the charge −1 lies 0.29 eV higher.", "Counting from the valence-band top, the study from r²SCAN+rVV10's energies, in HSE06's gap of 2.4 eV, has (+1/0) at 0.23 eV; (0/−2) at 2.03 eV. That puts (+1/0) 2.14 eV and (0/−2) 0.35 eV below HSE06's conduction-band bottom. That study's energy at a charge of +1 isn't plain r²SCAN's, whose self-interaction tends to spread a carrier. The trapped hole's energy is taken from its orbital, as calculated in the same structure without that carrier.", "At a charge of 0, it has 2 Ge at 2.55 Å, where Se had 2 Ge at 2.36 Å. At a charge of +1, with one unpaired electron and 52% of the atoms' spin on one Te, it has 2 Ge at 2.62 to 2.65 Å, where Se had 2 Ge at 2.36 Å, and lies 0.4 Å off the site. At a charge of −2, it has 2 Ge at 2.56 to 2.71 Å and 1 Se at 2.99 Å, where Se had 2 Ge at 2.36 Å, and lies 0.6 Å off the site.", "At a charge of +2 it can rearrange, but the best such structure that was found misses being stable by 0.15 eV where it comes nearest: it has 2 Ge at 2.72 to 2.86 Å and 2 Se at 2.86 to 3.20 Å, where Se had 2 Ge at 2.36 Å, and lies 1.0 Å off the site, and one Se atom has moved 0.7 Å towards the defect's site.", "The defect's own relaxation in DD-RSH-CAM gained 0.03 eV at +2, 0.02 eV at +1, 0.00 eV at 0, 0.02 eV at −1 and 0.04 eV at −2.", "The following capture's numbers are only for information, and aren't settled, since one of its two states isn't counted as stable. At a charge of −2 the defect can capture a hole from the valence-band top, which frees 2.13 eV. By the forces that set off that motion, the phonons' mean energy is 16 meV, and so the Huang–Rhys factor is 38. That makes the band 0.23 eV wide at half its height in the cold, and 0.42 eV at 300 K. The two states' parabolas cross 1.0 eV up, which is the classical barrier to capture without light. Any error in DD-RSH-CAM's gap passes into these energies. This capture is at the level (−1/−2), 2.13 eV above the valence-band top and 0.72 eV below the conduction-band bottom. That isn't among the levels above, since the state at a charge of −1 misses being stable by 0.29 eV where it comes nearest. In that state, with one unpaired electron and 66% of the atoms' spin on two Ge, three Se and one Te, it has 2 Ge at 2.55 to 2.62 Å, where Se had 2 Ge at 2.36 Å, and lies 0.4 Å off the site."]}, "run_times": ["HSE06 single point, with a search for lower states, in our DFT code, 2 runs (48 atoms): 146 to 605 s each on 8 vCPUs (AMD EPYC, Intel Xeon).", "HSE06 relaxation, with a search for lower states, in our DFT code, 7 runs (48 atoms): 101 to 1,226 s each on 8 vCPUs (AMD EPYC, Intel Xeon).", "HSE06 band edges of the host in our DFT code (6 atoms): 10 s on 16 vCPUs (AMD EPYC).", "HSE06 relaxation of the host's own cell in our DFT code (6 atoms): 11 s on 8 vCPUs (AMD EPYC).", "HSE06 band edges of the host in our DFT code (6 atoms): 81 s on 8 vCPUs (Intel Xeon).", "DD-RSH-CAM single point, with a search for lower states, in our DFT code, 2 runs (48 atoms): 196 to 632 s each on 8 vCPUs (AMD EPYC, Intel Xeon).", "DD-RSH-CAM relaxation, with a search for lower states, in our DFT code, 7 runs (48 atoms): 168 to 1,303 s each on 8 vCPUs (AMD EPYC, Intel Xeon).", "DD-RSH-CAM band edges of the host in our DFT code (6 atoms): 13 s on 16 vCPUs (AMD EPYC).", "DD-RSH-CAM relaxation of the host's own cell in our DFT code (6 atoms): 17 s on 8 vCPUs (AMD EPYC).", "DD-RSH-CAM band edges of the host in our DFT code (6 atoms): 32 s on 8 vCPUs (Intel Xeon).", "HSE06 single point of a reference in our DFT code, 2 runs (3 atoms): 17 to 22 s each on 8 vCPUs (AMD EPYC).", "r²SCAN+rVV10 single point, with a search for lower states, in our DFT code, 4 runs (48 atoms): 44 to 111 s each on 8 vCPUs (AMD EPYC, Intel Xeon).", "r²SCAN+rVV10 single point of a reference in our DFT code, 2 runs (3 atoms): 3 to 18 s each on 8 vCPUs (AMD EPYC, Intel Xeon)."]}